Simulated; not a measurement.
{"formula": "NaTlSO4", "space_group": "P31c", "property": "lattice thermal conductivity", "of": {"temperature_K": 300}, "method": {"name": "harmonic phonons by finite displacements in r²SCAN", "program": "Our DFT code for the forces and phonopy 4.13 for the interpolation, with our own scripts for the force constants and sums", "known_error": "In our tests of r²SCAN, 11 of 136 crystals with a measured structure had an imaginary mode, and in 7 crystals whose lowest mode was at 20i to 73i cm⁻¹, VASP's lay within 9 cm⁻¹ of it."}, "notes": ["The vibrations are calculated without spin–orbit coupling, which can shift them with such heavy atoms.", "The remaining notes are on the crystal's structure and ground state.", "The gap in r²SCAN is typically 20 to 30% too narrow, by our tests.", "With spin–orbit coupling a gap in r²SCAN is usually too narrow, so it needn't be nearer the real one than the gap without."], "caution": "Some of these results are doubtful; see the notes after them.", "structure": {"cell": {"a": 5.42, "c": 9.541}, "sites": [["Na", "2b", "1/3", "2/3", 0], ["Tl", "2a", 0, 0, 0.2212], ["S", "2b", "1/3", "2/3", 0.3866], ["O", "2b", "1/3", "2/3", 0.2309], ["O", "6c", 0.0979, 0.3895, 0.4373]], "relaxed_in": "r²SCAN", "starting_structure": "a calculated one, made by putting other elements into a structure from the Materials Project or the Crystallography Open Database and relaxing it with the learned potential PET-OMat"}, "values": {"conductivity_W_per_m_K": null}, "ground_state": {"method": "r²SCAN", "program": "our DFT code", "energy_above_hull_meV_per_atom": 27, "magnetic_order": "none"}, "notes_on_the_results": {"notes": ["No conductivity was calculated, since the Boltzmann equation needs every phonon to be real.", "There are imaginary modes at 1 of the 4 wavevectors that were calculated. The lowest calculated mode is 13i cm⁻¹ at M. It has 55% of its kinetic energy on Tl, 26% on O and 15% on Na. O moves furthest. So the crystal would probably distort at 0 K, unless zero-point motion prevents it. Heat can make such a structure stable, which harmonic phonons can't show."]}, "run_times": {"this_property": ["Our DFT code, r²SCAN single point (14 atoms, 96 k-points): 18 s on 4 vCPUs (Intel Xeon).", "Our DFT code, r²SCAN single point, 63 runs: from 5 s (14 atoms, 96 k-points) to 30 s (28 atoms, 48 k-points) on 16 vCPUs, summing to 16 min.", "Our DFT code, r²SCAN DFPT permittivity and Born charges with their ground state (14 atoms, 48 k-points, further k-points of its own for the field's response): 8 s on 16 vCPUs (AMD EPYC).", "phonopy, phonon spectrum and thermal properties from given force constants (14 atoms): 9 s on 4 vCPUs (Intel Xeon).", "phonopy, phonon density of states from given force constants (14 atoms): 4 s on 4 vCPUs (Intel Xeon).", "Together these used 4.3 vCPU-hours."]}}